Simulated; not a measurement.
{"formula": "SrZnOTe", "space_group": "Pnma", "property": "band gap", "method": {"name": "HSE06, without phonons or spin–orbit coupling, but for the values that name the coupling", "program": "dft", "known_error": "In our tests on 150 semiconductors to which it gave 1 to 4 eV, HSE06 missed the measured gap by 0.3 eV on average, and was up to about 1 eV too narrow in ionic ones."}, "notes": ["The change that spin–orbit coupling makes to the gap is from HSE06 made self-consistent with it.", "In our tests on 16 gaps under 4 eV, HSE06 with the coupling was 0.2 eV narrower than measured on average, and it can be 1 eV narrower in an ionic crystal."], "caution": "The crystal's structure or ground state is in some doubt; see the notes after the results.", "structure": {"cell": {"a": 6.432, "b": 4.286, "c": 13.772}, "sites": [["Sr", "4c", 0.2323, 0.25, 0.1108], ["Zn", "4c", 0.1388, 0.25, 0.802], ["O", "4c", 0.3312, 0.25, 0.6924], ["Te", "4c", 0.2353, 0.25, 0.4075]], "relaxed_in": "r²SCAN", "starting_structure": "a calculated one from the Open Quantum Materials Database"}, "values": {"band_gap_eV": 2.83, "gap_type": "direct", "valence_top_at": "Γ", "conduction_bottom_at": "Γ", "least_direct_gap_eV": 2.83, "band_gap_with_spin_orbit_eV": 2.69, "least_direct_gap_with_spin_orbit_eV": 2.69}, "ground_state": {"method": "r²SCAN", "program": "dft", "energy_above_hull_meV_per_atom": 47, "band_gap_eV": 2.4, "band_gap_with_spin_orbit_eV": 2.29, "magnetic_order": "none"}, "notes_on_the_results": {"notes": ["The remaining notes are on the crystal's structure and ground state.", "Another structure of this formula, one from OQMD in space group P6_3mc, lies 34 meV per atom below the crystal."]}, "run_times": {"this_property": ["HSE06 single point with band energies (16 atoms, 24 k-points, bands at 3 k-points): 22 s on 16 vCPUs (AMD EPYC).", "HSE06 single point (16 atoms, 12 k-points): 11 s on 16 vCPUs (AMD EPYC).", "HSE06+SOC single point (16 atoms, 12 k-points): 73 s on 16 vCPUs (AMD EPYC).", "Together these used 28 vCPU-minutes."]}}